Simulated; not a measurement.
{"formula": "Tl2ZrW3O12", "space_group": "R-3m", "property": "Bader charges", "method": {"name": "r²SCAN, with Bader's analysis of the density", "program": "our DFT code", "known_error": "In our tests on over 100 crystals, our DFT code's and VASP's mean charges of an element differed by 0.01 e in the median, and by about 0.3 e at most, in perchlorates, where our DFT code's match a calculation with all the electrons."}, "notes": ["Sites are numbered by element in the order of the structure's list, and are given only where an element's atoms differ by 0.05 e or more.", "A Bader charge is not an oxidation state: in a salt it's usually smaller, and in an alloy it also counts how the atoms share the space.", "Our own script averages the atoms' charges, and gives any maximum of the density on a bond between two like atoms of a non-metal or metalloid to those atoms.", "The values leave out spin–orbit coupling.", "The remaining notes are on the crystal's structure and ground state.", "In a wide-gap oxide of Ti, V, Nb, Ta, Mo or W, the gap in r²SCAN is typically 0 to 15% below the measured edge of absorption, by our tests.", "With spin–orbit coupling a gap in r²SCAN is usually too narrow, so it needn't be nearer the real one than the gap without."], "caution": "The crystal's structure or ground state is in some doubt; see the notes after the results.", "values": {"mean_charges_e": {"Tl": 0.86, "Zr": 2.73, "W": 3.2, "O": -1.17}, "charges_of_unlike_sites_e": {"O1": -1.14, "O2": -1.2}, "mean_basin_volumes_Å3": {"Tl": 34.0, "Zr": 10.1, "W": 8.5, "O": 14.7}}, "structure": {"cell": {"a": 7.314, "c": 18.362}, "sites": [["Tl", "6c", 0, 0, 0.3396], ["Zr", "3a", 0, 0, 0], ["W", "9d", 0.5, 0, 0.5], ["O", "18h", 0.1212, 0.8788, 0.1837], ["O", "18h", 0.1337, 0.8663, 0.9335]], "relaxed_in": "r²SCAN", "starting_structure": "a calculated one from the Alexandria database"}, "ground_state": {"method": "r²SCAN", "program": "our DFT code", "energy_above_hull_meV_per_atom": 28, "magnetic_order": "none"}, "notes_on_the_results": {"notes": ["The remaining notes are on the crystal's structure and ground state.", "Another structure of this formula, one built by analogy with a form of Tl₂ZrTe₃O₁₂, in space group C2, lies 25 meV per atom below the crystal."]}, "run_times": {"this_property": ["Our DFT code, r²SCAN single point with Bader charges (18 atoms, 5×5×5 k-mesh): 20 s on 4 vCPUs (Intel Xeon)."]}}